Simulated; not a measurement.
{"formula": "MoO3", "space_group": "R3c", "property": "surface energy and band edges", "of": {"face": "(1 1 -2 0)", "termination": "half a plane of O, with half a plane of O at 0.38 Å and O at 1.13 Å beneath it as cut"}, "method": {"name": "r²SCAN on a slab, with HSE06 for the band edges that are marked so", "program": "dft", "known_error": "In our tests on ten faces, ionisation energies were on average 0.4 eV off in HSE06 and 0.8 in r²SCAN, and up to 1.1 and 1.7 too low (MgO), and seven faces' affinities 0.3 and 0.4 eV off on average, and up to 0.9 and 1.2; the surface energy is untested."}, "notes": ["The band edges are the crystal's own, and leave out the face's states in the gap.", "The cut isn't flat, but goes round some atoms.", "The cut breaks 9.8 Mo–O (2.14 Å) bonds per nm², for the two new faces together.", "The slab is bare and stoichiometric. A learned potential (PET-OMat) chose its cut and starting positions, from which r²SCAN relaxed it, with its middle held. A reconstruction may have been missed.", "The remaining notes are on the crystal's structure and ground state.", "The gap in r²SCAN is typically 20 to 30% too narrow, by our tests."], "caution": "The crystal's structure or ground state is in some doubt; see the notes after the results.", "structure": {"cell": {"a": 5.266, "c": 13.459}, "sites": [["Mo", "6a", 0, 0, 0], ["O", "18b", 0.0002, 0.4286, 0.2747]], "relaxed_in": "r²SCAN", "starting_structure": "a calculated one from the Alexandria database", "slab": {"atoms": 48, "thickness_A": 15.8, "surface_cell": {"a": 5.42, "b": 7.56, "gamma": 87.7}}}, "values": {"surface_energy_J_per_m2": 0.61, "ionisation_energy_eV": 8.96, "electron_affinity_eV": 6.19, "ionisation_energy_hse06_eV": 9.69, "electron_affinity_hse06_eV": 6.0, "gap_at_face_eV": 2.26, "filled_surface_states_above_valence_top_eV": 0.5, "tensile_surface_stress_averaged_over_directions_N_per_m": 0.3, "outer_atoms_move_out_from_slab_middle_A": {"O": 0.12}}, "measured": ["Measured on MoO3 (Pnma): electron affinity 6.4 eV.", "Measured on MoO3 (Pnma): ionisation energy 9.5 eV."], "ground_state": {"method": "r²SCAN", "program": "dft", "energy_above_hull_meV_per_atom": 14, "magnetic_order": "none"}, "notes_on_the_results": {"notes": ["Another cut of this face gives 0.61 J/m².", "The remaining notes are on the crystal's structure and ground state.", "The crystal's relaxation began in space group Cc with 8 atoms in the primitive cell, and ended within 0.03 Å of the higher symmetry of space group R3c.", "The crystal lies 14 meV per atom above another structure of this formula, one from the Materials Project in space group P2_1/c."]}, "run_times": {"this_property": ["The learned potential PET-OMat, first guess at the structure, which DFT may not use (8 atoms): 9 s on 4 vCPUs (Intel Xeon).", "The learned potential PET-OMat, screening and relaxations of candidate slabs, 5 runs (at most 128 atoms): from 1.8 min (1 face) to 10 min (12 faces) on 16 vCPUs, summing to 22 min.", "r²SCAN single point, 19 runs: from 20 s (48 atoms, 12 k-points, cell with vacuum) to 4.9 min (80 atoms, 60 k-points, cell with vacuum) on 16 vCPUs (AMD EPYC), summing to 31 min.", "r²SCAN single point, 10 runs: from 11 s (8 atoms, 132 k-points) to 43 s (32 atoms, 12 k-points, cell with vacuum) on 4 vCPUs (AMD EPYC), summing to 3.8 min.", "r²SCAN relaxation in a fixed cell, 4 runs (9 k-points, cell with vacuum): from 18 s (32 atoms, 8 steps) to 47 s (48 atoms, 8 steps) on 16 vCPUs, summing to 2.1 min.", "r²SCAN single point with band energies, 2 runs (48 atoms, 12 k-points, bands at 29 k-points, cell with vacuum): 48 to 56 s each on 16 vCPUs (AMD EPYC).", "r²SCAN single point with band energies, 2 runs (8 atoms, bands at 1 k-point): 6 s (4×4×4 k-mesh) and 7 s (100 k-points) on 4 vCPUs (AMD EPYC).", "HSE06 single point with band energies (8 atoms, 100 k-points, bands at 8 k-points): 22 s on 16 vCPUs (AMD EPYC).", "HSE06 single point, 2 runs (32 atoms, 6 k-points, cell with vacuum): 37 to 39 s each on 16 vCPUs (AMD EPYC).", "Together these used 16 vCPU-hours.", "These runs were for 8 cuts of its faces together."]}}